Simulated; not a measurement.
{"formula": "Sn0.5Ti0.5O2", "space_group": "P4_2/mnm", "property": "random alloy", "of": {"alloy": "Sn1-xTixO2", "x": 0.5}, "method": {"name": "r²SCAN on a special quasirandom cell of 126 atoms, at 0 K and without the entropy of mixing; the gap is HSE06's without spin–orbit coupling, self-consistent on one k-point, plus what a dense mesh adds in the end members, and with degenerate band edges averaged", "program": "The DFT code, and icet 4.0 for the arrangement", "known_error": "In our tests on seven alloys with a gap and no moments, whose interaction parameters were between 0 and 0.25 eV, those lay 0.03 eV from measured or fitted values on average, usually above."}, "notes": ["The distances are means over each shared site's 6 nearest atoms.", "The formation energy is relative to ω-Ti (lower in r²SCAN than its usual form), grey Sn and O₂ molecules.", "The TiO₂ on the hull lies 14 meV per atom below its usual form, which is in space group P4_2/mnm (COD 9001681)."], "caution": "Some of these results are doubtful; see the notes after them.", "values": {"band_gap_eV": null, "end_members_gaps_in_this_structure_eV": {"SnO2": 2.84, "TiO2": 3.38}, "mixing_energy_meV_per_atom": 25.2, "interaction_parameter_eV_per_shared_site": 0.303, "formation_energy_eV_per_atom": -2.565, "density_g_per_cm3": 5.65, "volume_Å3_per_atom": 11.29, "volume_above_vegards_law_percent": 0.5, "mean_nearest_neighbour_distances_Å": {"Sn–O": 2.05, "Ti–O": 1.98}}, "structure": {"cell": {"a": 4.686, "c": 3.085}, "sites": [[{"Sn": 0.5, "Ti": 0.5}, "2a", 0, 0, 0], ["O", "4f", 0.305, 0.305, 0]], "relaxed_in": "r²SCAN", "starting_structure": "one between the relaxed SnO2 and TiO2, both begun in the structure of SnO2, which is a measured one from the Crystallography Open Database"}, "ground_state": {"method": "r²SCAN", "program": "dft", "energy_above_hull_meV_per_atom": 32}, "notes_on_the_results": {"notes": ["Its gap in HSE06 has no value. Taken as they stand, this cell's levels give 3.74 eV, but that is 0.6 eV above the line between the end members' gaps, and so small a cell probably lacks the clusters that would narrow it.", "By a learned potential, TiO2 would distort in this structure and gain 1 meV per atom. Its energy and volume leave that out, while the alloy's cell was free to distort, so the mixing energy may be too low, and the departure from Vegard's law may be the distortion's.", "Among measured and predicted phases the hull is of SnO2 (P4_2/mnm) and TiO2 (I4_1/amd), and lies 7 meV per atom below the end members in this structure, from which the mixing energy is taken.", "The structure is the supercell's average, in SnO2's symmetry, and the atoms lie up to 0.23 Å from its sites. A learned potential took the relaxation's first steps, and DFT finished it.", "Another structure of this formula, one from the Materials Project in space group Cmmm, lies 7 meV per atom below the crystal. That structure has a formation energy of −2.573 eV per atom and 11.3 Å³ per atom, and is listed with 6 atoms in its primitive cell. On its own mesh of k-points, that structure's gap is 2.2 eV in r²SCAN."]}, "run_times": {"this_property": ["r²SCAN single point, 8 runs (6 atoms): from 2 s (72 k-points) to 9 s (576 k-points) on 4 vCPUs, summing to 50 s.", "r²SCAN relaxation, 4 runs (6 atoms): from 2 s (90 k-points, 2 steps) to 19 s (72 k-points, 8 steps) on 4 vCPUs, summing to 31 s.", "r²SCAN relaxation (126 atoms, 2×2×2 k-mesh, 6 steps): 10 min on 16 vCPUs (AMD EPYC).", "r²SCAN single point with band energies, 6 runs (6 atoms): from 2 s (144 k-points, bands at 13 k-points) to 5 s (21 k-points, bands at 4 k-points) on 4 vCPUs, summing to 20 s.", "r²SCAN single point with band energies (126 atoms, 1 k-point, bands at 1 k-point): 47 s on 16 vCPUs (AMD EPYC).", "r²SCAN+SOC single point with band energies, 3 runs (6 atoms): from 8 s to 18 s (both of those: 21 k-points, bands at 4 k-points) on 4 vCPUs, summing to 36 s.", "The learned potential PET-MAD, relaxations of the shaken end members, with the choice of their supercell (126 atoms): 76 s on 4 vCPUs (Intel Xeon).", "HSE06 single point with band energies, 4 runs (6 atoms, bands at 4 k-points): from 22 s (175 k-points) to 27 s (21 k-points) on 16 vCPUs, summing to 1.7 min.", "icet and the learned potential PET-MAD, search for a special quasirandom structure, and its relaxation to start DFT from (126 atoms): 58 s on 4 vCPUs (Intel Xeon).", "HSE06 single point with unfolded bands (126 atoms, 1 k-point, bands at 1 k-point): 16 min on 16 vCPUs (AMD EPYC).", "Together these used 7.8 vCPU-hours.", "Of these, the runs added for a random alloy's supercell used 7.8 vCPU-hours.", "Its runs, timed or not, include those on its pure end members."]}}